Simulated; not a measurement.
{"formula": "RbCuSbCl6", "space_group": "P1", "property": "relaxed structure and formation energy", "method": {"name": "r²SCAN+rVV10", "program": "dft"}, "notes": ["A learned potential took the relaxation's first steps, and DFT finished it. No distortion of lower symmetry was looked for, except any that an order of spins or orbitals brings, so the crystal may be unstable against one.", "The values with spin–orbit coupling rest on a further run, with no atom moved and the spins started along c. All the others leave it out.", "The hull is built from a list of measured and predicted phases of these elements, in the same method. Most of those were relaxed by a learned potential and then loosely by DFT, which in a few left the potential's cell as it was.", "In our tests the cohesive energies of 22 transition metals missed by 0.4 eV per atom on average, and a compound carries its elements' errors in proportion.", "A label such as Cl1 counts that element's sites, in the structure's order.", "The formation energy is relative to bcc Rb, fcc Cu, rhombohedral Sb and Cl₂ molecules.", "Our list of phases has no other structure of this formula, so none was compared.", "r²SCAN binds monovalent Cu in halides too weakly against divalent Cu and the metal, by 0.3 to 0.5 eV for each Cu atom in our tests against measurement. So it makes the real CuCl, CuBr and CuI unstable, and halides with less Cu too stable.", "Its gap is called direct or indirect in the zone of the magnetic cell, which is twice as large as the crystal's primitive cell and folds its bands.", "Without a U, the gap in r²SCAN+rVV10 of a compound with moments on an open d shell can be several times too narrow.", "r²SCAN+rVV10 can choose the wrong magnetic order, or give one to a crystal that really has none."], "caution": "Some of these results are doubtful; see the notes after them.", "structure": {"cell": {"a": 6.516, "b": 7.234, "c": 5.8, "alpha": 91.01, "beta": 89.75, "gamma": 119.39}, "sites": [["Rb", "1a", 0, 0, 0], ["Cu", "1a", 0.6587, 0.3301, 0.6574], ["Sb", "1a", 0.3373, 0.6705, 0.6289], ["Cl", "1a", 0.0075, 0.7127, 0.4589], ["Cl", "1a", -0.0023, 0.4221, 0.8847], ["Cl", "1a", 0.4311, 0.9198, 0.9519], ["Cl", "1a", 0.3379, 0.2669, 0.4557], ["Cl", "1a", 0.5678, 0.521, 0.9182], ["Cl", "1a", 0.7123, 0.0817, 0.4586]], "relaxed_in": "r²SCAN+rVV10", "before_relaxation": {"source": "a calculated one from the Alexandria database", "space_group": "P1", "cell": {"a": 6.566, "b": 7.017, "c": 7.088, "alpha": 92.25, "beta": 95.04, "gamma": 115.31}, "sites": [["Rb", "1a", 0, 0, 0], ["Cu", "1a", 0.7116, 0.3328, 0.507], ["Sb", "1a", 0.3751, 0.6728, 0.5216], ["Cl", "1a", 0.0418, 0.676, 0.3188], ["Cl", "1a", 0.0516, 0.3706, 0.68], ["Cl", "1a", 0.4216, 0.9322, 0.7922], ["Cl", "1a", 0.4361, 0.3499, 0.2982], ["Cl", "1a", 0.6642, 0.5405, 0.7419], ["Cl", "1a", 0.6721, 0.0232, 0.352]]}}, "values": {"formation_energy_eV_per_atom": -1.241, "energy_above_hull_meV_per_atom": 56, "cohesive_energy_eV_per_atom": 2.98, "band_gap_eV": 1.23, "gap_is_direct": false, "least_direct_gap_eV": 1.27, "density_g_per_cm3": 3.37, "volume_Å3_per_atom": 26.46, "magnetic_order": "antiferromagnetic", "kind_of_order_is_decided_in_this_method": true, "net_moment_μB_per_formula_unit": 0.0, "formation_energy_with_spin_orbit_eV_per_atom": -1.237, "band_gap_with_spin_orbit_eV": 1.22, "dimensions_of_bonding": 3, "is_polar": true, "nearest_neighbours_Å": {"Cu–Cl": 2.24, "Sb–Cl": 2.44, "Rb–Cl": 3.14}, "neighbours": {"Rb": "11 Cl at 3.14 to 3.86 Å [1 more Cl at 4.21 Å]", "Cu": "6 Cl (4 at 2.24 to 2.37 and 2 at 2.84 to 3.12 Å) [CuCl₆ octahedron, uneven bonds, angles 73 to 102°]", "Sb": "6 Cl at 2.44 to 3.07 Å", "Cl1 and Cl3": "1 Sb at 2.44 to 2.52 Å, 1 Cu at 2.84 to 3.12 Å and 2 Rb at 3.14 to 3.75 Å", "Cl2": "1 Cu at 2.37 Å, 1 Sb at 2.55 Å (Cu–Cl–Sb 104°) and 1 Rb at 3.14 Å", "Cl4 and Cl5": "1 Cu at 2.24 to 2.30 Å, 1 Sb at 2.81 to 3.07 Å and 2 Rb (1 at 3.25 to 3.36 and 1 at 3.81 Å)", "Cl6": "1 Cu at 2.28 Å, 1 Sb at 2.96 Å (Cu–Cl–Sb 105°) and 2 Rb at 3.45 and 3.86 Å"}, "shortest_distances_of_other_pairs_Å": {"Cu–Sb": 3.87}, "lowest_mixture_of_other_formulas": [{"formula": "RbSb4Cl13", "space_group": "I-4", "share_of_atoms": 0.5, "formation_energy_eV_per_atom": -1.25, "structure_is_by_analogy": true}, {"formula": "RbCuCl3", "space_group": "I4/mcm", "share_of_atoms": 0.417, "formation_energy_eV_per_atom": -1.451, "structure_is_from": "the Materials Project"}, {"formula": "CuCl2", "space_group": "C2/m", "share_of_atoms": 0.083, "formation_energy_eV_per_atom": -0.804, "structure_is_from": "the Materials Project"}], "energy_above_that_mixture_meV_per_atom": 56}, "notes_on_the_results": {"notes": ["The crystal's relaxation moved far from the starting structure.", "Through its 6 Cl, Cu shares edges with 3 Sb. Through its 6 Cl, Sb shares edges with 3 Cu. That count leaves out Rb."], "on_the_method": {"known_error": "On compounds with a large volume per atom in our tests, it missed measured formation enthalpies by 0.06 eV per atom and volumes by 1.7% on average. Its competing phases and elements may have used any of our builds. Put on one zero, their energies agreed within 0.13 meV per atom in nine of ten, but about one magnetic run in fifty ended in another state."}}, "run_times": {"relaxation_and_ground_state": ["The learned potential PET-MAD, first guess at the structure, which DFT may not use (9 atoms): 17 s on 4 vCPUs (AMD EPYC).", "r²SCAN+rVV10 single point, 16 runs (spin-polarised): from 8 s (9 atoms, 48 k-points, light settings) to 52 s (18 atoms, 96 k-points) on 16 vCPUs (Intel Xeon), summing to 5.2 min.", "r²SCAN+rVV10 single point, 7 runs (9 atoms, 36 k-points, light settings): from 13 s to 22 s (spin-polarised) on 4 vCPUs (Intel Xeon), summing to 2.4 min.", "r²SCAN+rVV10 relaxation, 2 runs (9 atoms, spin-polarised): 26 s (96 k-points, 2 steps) and 71 s (72 k-points, 15 steps) on 16 vCPUs (Intel Xeon).", "r²SCAN+rVV10 single point with band energies, 4 runs (18 atoms, spin-polarised): from 28 s (18 k-points, bands at 14 k-points) to 2.1 min (96 k-points, bands at 111 k-points) on 16 vCPUs (Intel Xeon), summing to 4.3 min.", "r²SCAN+rVV10+SOC single point with band energies (18 atoms, 18 k-points, bands at 14 k-points): 40 s on 16 vCPUs (Intel Xeon).", "Together these used 3.3 vCPU-hours."]}}